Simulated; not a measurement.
{"material": "AlN with Lu on 16.7% of the cation sites, as a (0001) film at +3% biaxial strain", "series": ["AlN with 8 X on cation sites, in a cell of 48 formula units, as a film at +3% strain: the element X changes", "AlN with n Lu on cation sites, in a cell of 48 formula units, as a film at +3% strain: the number n changes", "AlN with 8 Lu on cation sites, in a cell of 48 formula units, as a film: the strain changes"], "method": "Plane-wave PAW DFT in our DFT code, with static nuclei, in a neutral periodic cell of 48 formula units, Al40Lu8N48. Structures were searched with the learned potential PET-MAD, which also proposed the steps, and relaxed on r²SCAN+rVV10's forces at the k-point (¼, ¼, ¼). Values in r²SCAN, PBEsol and LDA are each relaxed again in that functional, on its own lattice, and HSE06's are single points on the r²SCAN+rVV10 structures. Energies, gaps and charges are taken on four k-points that include Γ, after a search for lower electronic states, which also tries spin in the main method, and in the others if the gap is narrow. A gap is between the last filled and the first empty level there, a defect's included. The smooth cutoff is centred at 570 eV, or 510 eV in HSE06. The film is a bulk cell with no surfaces, whose plane is held at this strain from the same composition's stress-free wurtzite phase (positive is tensile). Its height is free. The cations are in one fixed quasi-random arrangement. Coordinations are Hoppe's effective ones, with their weighted bond lengths. The dopants' and vacancies' sites aren't searched again in the reversed state, so it can differ in energy. Uniform reversal is a climbing elastic band on which the columns of atoms along c are held in step. The atoms are otherwise free. A barrier is its top over the starting state. That top wasn't tested for a second unstable direction, so a lower way may lie beside it. The polarisation is half the charge that a reversal moves along c, by Berry phases. Those phases, and the images' and the reversed state's energies, are at (¼, ¼, ¼). The steepest slope is the field along c at which the band's own path would run downhill throughout. Nothing is relaxed in a field, so it only estimates the intrinsic coercive field. Real films switch by nuclei and moving walls, at lower fields. The free path holds no atoms, and its barrier depends on the cell's size. It was searched with PET-MAD, on which its way between the saddles rests. The other methods have only the saddle that is highest in the main one.", "known_errors": ["The checks against measurements give mean differences, for r²SCAN+rVV10 unless another method is named. Our marks were set beforehand. A value's is in brackets, and changes between compositions or stresses have to be within 50% of their size, with 80% going the right way.", "The polarisation, against the remanent one of AlScN, AlBN, AlYN, AlGdN, GaScN and ZnMgO films: 7% off on 15 values (mark 10%); the changes are 37% off; 6 of 6 go the right way. This met our marks.", "The steepest slope of a uniform reversal's energy against its polarisation, in stress-free cells, against alloy films' coercive fields: 4.0 times as large on 9 values (mark 50%). This missed our marks. In clamped AlScN it's 6 times. Films switch by nuclei and moving walls.", "That slope's relative changes, against those of coercive fields: the changes are 39% off; 12 of 14 go the right way. This met our marks.", "Barriers have no measured values. Other dopants weren't checked, nor the effects of vacancies.", "VASP's r²SCAN+rVV10 differs by 1% on 6 barriers (of 228 meV per formula unit on average).", "In undoped crystals, on 24 barriers (of 409 meV per formula unit on average), the differences from the RPA are 3% for r²SCAN+rVV10, 4% for r²SCAN, 8% for PBEsol, 4% for LDA and 2% for HSE06.", "The free path is searched twice, the second time harder, and the lower sound one is kept. ", "Our DFT code warns that the Berry phases' mesh is coarse, but 2×2×4 k-points changed 7 polarisations by 0.2% at most.", "Another quasi-random arrangement of the dopants changed 12 uniform barriers by 4% on average, and 19 meV per formula unit at most."], "starting_state": {"r²SCAN+rVV10": {"a_A": 3.303, "c_A": 4.912, "c_over_a": 1.487, "mean_u": 0.3988, "least_and_most_buckling_of_a_column_A": [0.17, 0.58], "volume_per_cation_site_A3": 23.21, "by_element": {"Al": {"coordination": 4.0, "bond_A": 1.928, "bader_charge_e": 2.49}, "Lu": {"coordination": 4.2, "bond_A": 2.188, "bader_charge_e": 1.96}, "N": {"coordination": 3.8, "bond_A": 1.948, "bader_charge_e": -2.4}}, "mean_stress_in_the_plane_GPa": 10.0}, "gap_eV": {"r²SCAN+rVV10": 3.63, "HSE06": 4.37}}, "uniform_reversal": {"by the layered hexagonal structure": {"motion": "Each buckled layer flattens, and buckles the other way.", "barrier_meV_per_formula_unit": {"r²SCAN+rVV10": 192.1, "r²SCAN": 200.6, "PBEsol": 156.6, "LDA": 154.5, "HSE06": 201.7}, "polarisation_uC_per_cm2": {"r²SCAN+rVV10": 105.5, "r²SCAN": 105.8, "PBEsol": 103.4, "LDA": 104.5}, "steepest_slope_as_a_field_there_and_back_MV_per_cm": {"r²SCAN+rVV10": [20.6, 20.6], "r²SCAN": [21.4, 21.4], "PBEsol": [17.3, 17.3], "LDA": [17.5, 17.5]}, "reversed_state's_energy_meV_per_formula_unit": {"r²SCAN+rVV10": 1.3, "r²SCAN": 1.3, "PBEsol": 1.2, "LDA": 1.3}, "r²SCAN+rVV10": {"anions'_mean_travel_against_the_cations_A": 0.994, "effective_charge_of_an_anion_over_that_travel_e": -3.07, "images": {"charge_switched_uC_per_cm2": [0.0, 7.7, 18.0, 31.4, 49.4, 75.2, 105.8, 136.0, 161.6, 179.6, 193.0, 203.2, 211.0], "energy_meV_per_formula_unit": [0.0, 10.1, 38.2, 77.8, 124.4, 171.4, 191.9, 172.1, 125.7, 79.2, 39.7, 11.6, 1.3], "largest_force_left_eV_per_A": 0.03}}, "top": {"r²SCAN+rVV10": {"a_A": 3.303, "c_A": 4.411, "c_over_a": 1.335, "mean_u": 0.5004, "least_and_most_buckling_of_a_column_A": [-0.01, 0.0], "volume_per_cation_site_A3": 20.84, "by_element": {"Al": {"coordination": 4.0, "bond_A": 1.911, "bader_charge_e": 2.52}, "Lu": {"coordination": 4.7, "bond_A": 2.146, "bader_charge_e": 1.91}, "N": {"coordination": 3.9, "bond_A": 1.934, "bader_charge_e": -2.42}}, "mean_stress_in_the_plane_GPa": -10.9}, "gap_eV": {"r²SCAN+rVV10": 2.62, "HSE06": 3.42}}}}, "lowest_free_path_found": {"search": "PET-MAD relaxed 10 paths, towards 1 reversed state. The one that was kept, by its r²SCAN+rVV10 top, began as the route by the layered hexagonal structure, taken by single columns. It has 18 high summits in PET-MAD, of which r²SCAN+rVV10 refined 1.", "barrier_meV_per_formula_unit": {"r²SCAN+rVV10": 61.9, "r²SCAN": 59.9, "PBEsol": 58.9, "LDA": 60.9, "HSE06": 59.4}, "r²SCAN+rVV10": {"barrier_eV_per_cell": 2.97, "barrier_over_the_lowest_uniform_one": 0.32, "columns_at_the_top": {"under a fifth of the way": 14, "on their way": 1, "over four fifths of the way": 9}}, "top": {"r²SCAN+rVV10": {"a_A": 3.303, "c_A": 4.929, "c_over_a": 1.492, "mean_u": 0.4769, "least_and_most_buckling_of_a_column_A": [-0.58, 0.58], "volume_per_cation_site_A3": 23.29, "by_element": {"Al": {"coordination": 3.9, "bond_A": 1.92, "bader_charge_e": 2.49}, "Lu": {"coordination": 4.2, "bond_A": 2.192, "bader_charge_e": 1.96}, "N": {"coordination": 3.7, "bond_A": 1.941, "bader_charge_e": -2.4}}, "mean_stress_in_the_plane_GPa": 8.2}, "gap_eV": {"r²SCAN+rVV10": 3.33, "HSE06": 4.05}}}, "changes": {"from": "AlN with Lu on 16.7% of the cation sites, as a (0001) film at 0% biaxial strain", "the barrier to uniform reversal by the layered hexagonal structure, in meV per formula unit": {"r²SCAN+rVV10": -189.3, "r²SCAN": -186.1, "PBEsol": -183.6, "LDA": -191.3, "HSE06": -185.7, "methods_agree_on_the_sign": "yes"}, "the barrier on the lowest free path found, in meV per formula unit": {"r²SCAN+rVV10": -15.1, "r²SCAN": -13.1, "PBEsol": -16.3, "LDA": -18.0, "HSE06": -12.6, "methods_agree_on_the_sign": "yes"}, "the polarisation that reverses by the layered hexagonal structure, in μC/cm²": {"r²SCAN+rVV10": -16.4, "r²SCAN": -16.0, "PBEsol": -17.5, "LDA": -18.2, "methods_agree_on_the_sign": "yes"}}, "r²SCAN+rVV10_structure_at_the_top_by_the_layered_hexagonal_structure": {"cell_A": [[9.91, 0.0, 0.0], [0.0, 11.443, 0.0], [0.0, 0.0, 8.821]], "fractional_positions": {"Al": "0.0004 0.0024 0.9727; 0.1607 0.2465 0.9727; 0.9981 0.1630 0.2236; 0.1626 0.4091 0.2144; 0.9946 0.0017 0.4768; 0.1573 0.2480 0.4760; 0.9966 0.1659 0.7256; 0.1569 0.4078 0.7329; 0.0041 0.5029 0.9657; 0.1582 0.7568 0.9730; 0.0043 0.6720 0.2223; 0.1606 0.9239 0.2163; 0.9986 0.5026 0.4842; 0.1565 0.7557 0.4761; 0.9971 0.6677 0.7272; 0.1579 0.9227 0.7326; 0.3281 0.0014 0.9735; 0.5005 0.2455 0.9815; 0.3279 0.1708 0.2153; 0.5014 0.4038 0.2195; 0.5037 0.2440 0.4680; 0.3285 0.1658 0.7340; 0.3301 0.4905 0.9752; 0.5002 0.7530 0.9679; 0.4982 0.9266 0.2247; 0.5053 0.7552 0.4820; 0.5030 0.9221 0.7246; 0.8346 0.2522 0.9670; 0.6693 0.1636 0.2328; 0.6736 0.9983 0.4759; 0.8345 0.2488 0.4824; 0.6700 0.1631 0.7167; 0.8393 0.4187 0.7258; 0.6700 0.5010 0.9700; 0.8406 0.7492 0.9685; 0.8413 0.9184 0.2311; 0.6727 0.5001 0.4797; 0.8388 0.7514 0.4818; 0.6750 0.6721 0.7257; 0.8387 0.9159 0.7189", "Lu": "0.3290 0.0039 0.4755; 0.5088 0.4058 0.7289; 0.3272 0.6660 0.2209; 0.3285 0.4879 0.4709; 0.3287 0.6708 0.7266; 0.6716 0.0001 0.9748; 0.8418 0.4145 0.2247; 0.6694 0.6721 0.2247", "N": "0.9995 0.0042 0.2236; 0.1587 0.2461 0.2171; 0.9975 0.1640 0.4799; 0.1414 0.4047 0.4760; 0.9963 0.0042 0.7262; 0.1620 0.2444 0.7319; 0.9948 0.1663 0.9698; 0.1615 0.4112 0.9719; 0.0225 0.5136 0.2218; 0.1517 0.7654 0.2160; 0.0010 0.6650 0.4813; 0.1462 0.9134 0.4751; 0.0024 0.5019 0.7285; 0.1464 0.7632 0.7332; 0.0000 0.6652 0.9687; 0.1638 0.9226 0.9742; 0.3295 0.0053 0.2162; 0.5008 0.2395 0.2229; 0.3289 0.1889 0.4720; 0.5223 0.4049 0.4682; 0.3281 0.0002 0.7332; 0.4999 0.2237 0.7260; 0.3305 0.1686 0.9773; 0.5019 0.4123 0.9802; 0.3326 0.4743 0.2150; 0.4967 0.7707 0.2233; 0.3299 0.6821 0.4760; 0.5151 0.9152 0.4801; 0.3181 0.4855 0.7316; 0.5172 0.7600 0.7270; 0.3314 0.6635 0.9743; 0.4839 0.9138 0.9694; 0.6700 0.9989 0.2337; 0.8344 0.2333 0.2301; 0.6694 0.1639 0.4752; 0.8359 0.4178 0.4851; 0.6742 0.9994 0.7172; 0.8322 0.2517 0.7195; 0.6700 0.1829 0.9747; 0.8394 0.4174 0.9654; 0.6530 0.4913 0.2180; 0.8526 0.7593 0.2309; 0.6692 0.6662 0.4844; 0.8359 0.9164 0.4764; 0.6854 0.5104 0.7319; 0.8372 0.7530 0.7196; 0.6703 0.6707 0.9660; 0.8531 0.9072 0.9741"}}, "run_times": ["one route's r²SCAN+rVV10 relaxations and elastic bands in our DFT code, with starts and steps from PET-MAD (96 atoms): 585 s on 8 vCPUs (AMD EPYC).", "a search for paths with PET-MAD, and its r²SCAN+rVV10 saddles in our DFT code, 2 runs (96 atoms): 2,860 to 5,188 s each on 16 vCPUs (Intel Xeon).", "r²SCAN+rVV10 single points in our DFT code, with a search for lower electronic states and Bader charges (96 atoms): 321 s on 8 vCPUs (Intel Xeon).", "the phases, bands and saddle relaxed again in r²SCAN, in our DFT code, with steps from PET-MAD (96 atoms): 461 s on 8 vCPUs (Intel Xeon).", "r²SCAN single points in our DFT code, with a search for lower electronic states (96 atoms): 123 s on 8 vCPUs (Intel Xeon).", "the phases, bands and saddle relaxed again in PBEsol, in our DFT code, with steps from PET-MAD (96 atoms): 421 s on 8 vCPUs (Intel Xeon).", "PBEsol single points in our DFT code, with a search for lower electronic states (96 atoms): 53 s on 8 vCPUs (Intel Xeon).", "the phases, bands and saddle relaxed again in LDA, in our DFT code, with steps from PET-MAD (96 atoms): 469 s on 8 vCPUs (Intel Xeon).", "LDA single points in our DFT code, with a search for lower electronic states (96 atoms): 59 s on 8 vCPUs (Intel Xeon).", "HSE06 single points in our DFT code, with a search for lower electronic states (96 atoms): 26 s on one H100.", "r²SCAN+rVV10 single points in our DFT code, with a search for lower electronic states and Berry phases (96 atoms): 471 s on 8 vCPUs (Intel Xeon).", "r²SCAN single points in our DFT code, with a search for lower electronic states and Berry phases (96 atoms): 180 s on 8 vCPUs (Intel Xeon).", "PBEsol single points in our DFT code, with a search for lower electronic states and Berry phases (96 atoms): 130 s on 8 vCPUs (Intel Xeon).", "LDA single points in our DFT code, with a search for lower electronic states and Berry phases (96 atoms): 190 s on 8 vCPUs (Intel Xeon)."]}